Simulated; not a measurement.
{"formula": "Mg3(PO4)2", "space_group": "P2_1/c", "property": "effective masses", "method": {"name": "r²SCAN without spin–orbit coupling or phonons, as the bare bands' conductivity masses, averaged over each edge's carriers at 300 K", "program": "The DFT code and BoltzTraP2 26.3.1", "known_error": "We have no test on bands as narrow as its holes', whose masses depend strongly on the functional, and whose real carriers often hop as small polarons, while in our tests the electrons' masses of 12 semiconductors were 8% off HSE06's."}, "notes": ["A carrier's mass is the harmonic mean over directions.", "The distance to the next band is the least at one k-point, among the states within 0.1 eV of the edge.", "The remaining notes are on the crystal's structure and ground state.", "The gap in r²SCAN is typically 20 to 30% too narrow, by our tests."], "values": {"electron_mass_mₑ": 0.48, "electron_masses_by_direction_mₑ": {"at 9° from [101]": 0.49, "across that direction": 0.47}, "electron_density_of_states_mass_mₑ": 0.47, "effective_density_of_conduction_states_at_300_K_per_cm3": 8.2e+18, "conduction_bottom_at": "Γ", "distance_to_the_next_conduction_band_eV": 1.44, "hole_mass_mₑ": 7.4, "hole_masses_by_direction_mₑ": {"at 8° from the normal to the bc plane": 3.3, "at 8° from c": 15, "along b": 28}, "hole_density_of_states_mass_mₑ": 14, "effective_density_of_valence_states_at_300_K_per_cm3": 1.3e+21, "valence_top_at": "Γ", "distance_to_the_next_valence_band_eV": 0.0}, "structure": {"cell": {"a": 5.899, "b": 4.735, "c": 10.198, "beta": 90.6}, "sites": [["Mg", "2a", 0, 0, 0], ["Mg", "4e", 0.2614, 0.0121, 0.7228], ["P", "4e", 0.2444, 0.5756, 0.903], ["O", "4e", 0.033, 0.7306, 0.8384], ["O", "4e", 0.2249, 0.2454, 0.3957], ["O", "4e", 0.2437, 0.6876, 0.0445], ["O", "4e", 0.442, 0.6911, 0.8231]], "relaxed_in": "r²SCAN", "starting_structure": "a calculated one from the Materials Project"}, "ground_state": {"method": "r²SCAN", "program": "dft", "energy_above_hull_meV_per_atom": 0, "magnetic_order": "none"}, "run_times": {"this_property": ["r²SCAN single point with band energies, 5 runs (26 atoms, 36 k-points): from 8 s (bands at 56 k-points) to 22 s (bands at 292 k-points) on 16 vCPUs (AMD EPYC), summing to 84 s.", "r²SCAN single point with band energies (26 atoms, 36 k-points, bands at 5 k-points): 9 s on 4 vCPUs (AMD EPYC).", "BoltzTraP2, band interpolation and Boltzmann transport (26 atoms, 7 bands, 577 irreducible k-points): 22 s on 4 vCPUs (AMD EPYC).", "Together these used 24 vCPU-minutes."]}}